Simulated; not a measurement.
{"property": "capture of carriers at a defect's level", "host": "α-quartz SiO₂", "formula": "SiO2", "space_group": "P3_221", "defect": "As on a site of Si next to N on a site of O", "symbol": "As_Si–N_O", "level": "(0/-1)", "series": ["Capture at the levels of As_Si–N_O in α-quartz SiO₂", "Capture at the (0/-1) level of As_Si in α-quartz SiO₂, alone and with a neighbouring defect", "Capture at the (0/-1) level of N_O in α-quartz SiO₂, alone and with a neighbouring defect"], "method": "Every value is calculated by DFT, and not measured, in our plane-wave PAW DFT code. Each is under its method's name: the screened hybrid HSE06; DD-r²SCAN, which is r²SCAN with a share of 1/ε∞ = 0.417 of unscreened exact exchange; the middle-range hybrid HISS; or plain r²SCAN, whose gap is too narrow. The cell has 144 sites, on r²SCAN's lattice, with one mean-value k-point and smooth cutoffs centred on 510 eV (HSE06 and HISS) and 540 eV (DD-r²SCAN and r²SCAN). Each charge's start came from a search of many sites, shapes and spins in r²SCAN and HSE06, on an earlier build. HSE06 relaxed those starts. To find two states that a downhill path joins, one charge's structure is then given the other charge and relaxed. Each method relaxed both states at those spins, and followed each along the line through the minima, with closed shells kept unpolarised. Lower electronic states were searched for at both minima's structures, and not at the other points. The points take a looser SCF tolerance than the default, which moved a test's energy by under 0.2 meV. Where the carrier leaves its orbital on the defect, the difference of the two curves is extended as a straight line. Levels have Kumagai and Oba's correction (Phys. Rev. B 89, 195205), and count from that method's own band edges. The ions beyond the cell are added, as a second vibration that a point charge displaces, to the relaxation energies, Huang–Rhys factors, light, barriers and cross-sections. Cross-sections follow Alkauskas, Yan and Van de Walle (Phys. Rev. B 90, 075202), on each method's anharmonic curves. All take HSE06's electron–phonon coupling with the bands within 26 meV of the edge, uncorrected for the cell's charge, and a point charge's Sommerfeld factor at HSE06's harmonic mean mass. That analysis is by our own code. There is no spin–orbit coupling, dispersion term, vibrational entropy or narrowing of the gap by vibrations.", "lab_check": {"result": "This kind missed most of the marks that were set before it was compared with measurements. Only its levels passed. The figures are HSE06's, mostly for Si, Ge and GaN, and no gate oxide or silicon nitride was checked.", "levels": "Passed in HSE06 and DD-r²SCAN, and missed in the other two. 55 of 57 were found, and missed by 0.13 eV on average (10% of the gap), and by up to 0.67. DD-r²SCAN's missed by 0.13, HISS's by 0.18 and r²SCAN's by 0.28. Differences within a host missed by 0.14 eV, which is 90% of their mean size, though those over 0.2 eV had the right sign in 93% of pairs. The only three in oxides (Ga₂O₃ and ZnO) were all about 0.4 eV too shallow (34 to 71% of their depth). HSE06's gaps of GaN and AlN are 8% too narrow, and the other hybrids' 5 to 16% too wide. Oxides' gaps may be further off.", "relaxation_energies": "Missed. 20 were too large by 0.17 eV on average (53% of the measured mean), as an offset and not a factor, and the other hybrids' were larger still. In GaN about 0.07 eV of that comes from how the measured ones are defined. Changes within a host were good to 28%, and those over 0.1 eV had the right sign in 96% of pairs. Ten phonon energies were 37% too low, largely as they leave out the ions beyond the cell.", "light": "Missed. All 16 energies were too low, by 0.45 eV on average (17%; DD-r²SCAN's missed by 12% and HISS's by 11%) and by up to 1.3 in ZnO, though changes over 0.2 eV within a host all had the right sign. Ten widths in GaN were within 11% on average, but their order was unreliable.", "cross_sections": "Missed badly. 30 of 44 got a value. The 16 that release under three times their relaxation energy were off by a median factor of 10, and by up to 10⁵. The other 14 were off by a median factor of about 6,000, and by up to 10¹⁰ or more, nearly all too low, as were all 7 at attractive centres.", "barriers": "Missed. The cross-sections' own had a value for only 11, which missed by 0.02 eV on average, or as much as their size. Of the 16 classical barriers on the curves, 8 were under 0.1 eV, and the rest were 0.12 to 2.3 eV. So a high barrier or a small cross-section here doesn't show that the real capture is slow."}, "known_error": "A random sample, of 69 levels of 25 defects, was repeated in HSE06 in a cell about twice as large, at one k-point. In gaps over 2 eV the levels moved by 0.3% of the gap on average, the relaxation energies by 1.5% of their mean and the barriers by 5% of theirs. In narrower gaps those were 1.3%, 7% and 27%, the last mostly in a few cases. Cross-sections typically moved under twofold, but at worst by over 10⁵ (in Ge). By the later, fuller set of those repeats, about one in nine distances between the minima, and one in seven Huang–Rhys factors, moved by 10% or more. Searching 26 crossings in all coordinates changed their barriers by about 20% of their mean, and lowered 5 by over 0.1 eV. In a small cell, VASP's HSE06 repeated 172 sums of the two relaxation energies to 0.3% of their mean in the wider gaps, and to 0.5% in the narrower. In one more it ended in another electronic state, and was 55% higher. A barrier that rests on an extended curve is rough. Searching 61 defects again, with three times the random moves, found a lower state at 7 of their 183 stable charges (4%).", "definitions": "Q is the mass-weighted distance along the straight line from the higher charge's minimum (x = 0) to the lower's (x = 1). A charge's relaxation energy is its energy at the other's structure above its own minimum. Its phonon energy is from the cell's curvature along Q about that minimum, and its Huang–Rhys factor counts the phonons in its relaxation. A barrier on the curves is the least classical energy at which the two states meet, with the carrier at its band's edge. Tunnelling or a crossing off the line can make a real activation energy far lower, and a repulsive centre's field adds to it. Marcus's is (released − λ)²/4λ, for the mean relaxation energy λ, where the two are within twofold. A capture is inverted if it releases more than the final charge's relaxation energy. Light's energies are vertical ones, between the level and that band's edge. They're given where they lie in the gap and both charges keep the carrier on the defect, and don't show that it glows. A width is at half height, for a Gaussian. It takes one vibration along the line for all those in the cell, and so is narrower than they would give wherever soft and stiff ones both take part. A cross-section is for direct capture by many phonons alone, into one final structure, and is the coefficient over √(3kT/m), with the density-of-states mass. It leaves out capture through excited or hydrogen-like states, other vibrations, Auger capture and light, so a real one can be far larger. The carrier is taken to be in its band, though many oxides trap holes by themselves. A host's atom between the sites, with an empty site beside it, has sometimes just swung aside by about 1 Å, with its bonds whole. A small v is a vacancy.", "notes_with_values_in_HSE06_unless_they_name_another_method": ["Some of these results are doubtful; see the notes after them."], "band_gap_eV": {"HSE06": 7.82, "DD-r²SCAN": 10.58, "HISS": 8.97, "r²SCAN": 6.61}, "level_above_valence_band_eV": {"HSE06": 6.35, "DD-r²SCAN": 8.28, "HISS": 7.3, "r²SCAN": 5.29}, "distance_between_the_minima_u½Å": {"HSE06": 5.65, "DD-r²SCAN": 5.91, "HISS": 5.82, "r²SCAN": 5.66}, "longest_move_of_an_atom_Å": {"HSE06": 0.82, "DD-r²SCAN": 0.84, "HISS": 0.83, "r²SCAN": 0.82}, "part_of_each_relaxation_energy_from_ions_beyond_the_cell_eV": 0.33, "states": [{"charge": 0, "net_spin_μB": 0, "structure_in_HSE06": "One As lies on a 4-fold site of Si, with 1 N at 1.65 Å and 3 O at 1.70 to 1.72 Å. One N lies on a 2-fold site of O, with 1 As at 1.65 Å and 1 Si at 1.66 Å. Those two atoms are 1.65 Å apart.", "relaxation_energy_eV": {"HSE06": 2.77, "DD-r²SCAN": 3.14, "HISS": 3.08, "r²SCAN": 2.59}, "phonon_energy_meV": {"HSE06": 31, "DD-r²SCAN": 31, "HISS": 31, "r²SCAN": 30}, "Huang_Rhys_factor": {"HSE06": 82.0, "DD-r²SCAN": 93.0, "HISS": 91.0, "r²SCAN": 78.0}}, {"charge": -1, "net_spin_μB": 1, "structure_in_HSE06": "One As lies on a 4-fold site of Si, with 1 N at 1.69 Å and 3 O at 1.80 to 1.95 Å. One N lies on a 2-fold site of O, with 1 Si at 1.64 Å and 1 As at 1.69 Å. Those two atoms are 1.69 Å apart.", "relaxation_is_a_rough_one_from_an_extended_curve_in": "HSE06, DD-r²SCAN, HISS and r²SCAN", "relaxation_energy_eV": {"HSE06": 2.63, "DD-r²SCAN": 3.19, "HISS": 3.13, "r²SCAN": 2.43}, "phonon_energy_meV": {"HSE06": 32, "DD-r²SCAN": 33, "HISS": 33, "r²SCAN": 31}, "Huang_Rhys_factor": {"HSE06": 75.0, "DD-r²SCAN": 89.0, "HISS": 88.0, "r²SCAN": 71.0}}], "electron_capture": {"reaction": "As_Si–N_O(0) + e⁻ → As_Si–N_O(-1)", "centre": "neutral", "energy_released_eV": {"HSE06": 1.47, "DD-r²SCAN": 2.3, "HISS": 1.67, "r²SCAN": 1.32}, "barrier_rests_on_an_extended_curve_in": "HSE06, DD-r²SCAN, HISS and r²SCAN", "Marcus's_barrier_eV": {"HSE06": 0.14, "DD-r²SCAN": 0.06, "HISS": 0.17, "r²SCAN": 0.14}, "absorbed_light_that_frees_the_carrier_eV": {"HSE06": 4.24, "DD-r²SCAN": 5.44, "HISS": 4.75, "r²SCAN": 3.91}, "direct_multiphonon_cross_section_at_300_K_cm²": {"HSE06": 7.6e-17, "DD-r²SCAN": 3.7e-15, "HISS": 1e-17, "r²SCAN": 6.4e-17}, "its_range_among_the_hybrids_in_decades": 2.6, "in_HSE06": {"coupling_eV_per_u½Å": 0.059, "coupling_taken_at": "As_Si–N_O(-1)", "Sommerfeld_factor_at_300_K": 1.0, "coefficient_at_300_K_cm³_per_s": 1.3e-09, "cross_section_cm²": {"150 K": 1.9e-18, "450 K": 4e-16}, "its_activation_energy_near_300_K_eV": 0.12}}, "hole_capture": {"reaction": "As_Si–N_O(-1) + h⁺ → As_Si–N_O(0)", "centre": "attractive", "energy_released_eV": {"HSE06": 6.35, "DD-r²SCAN": 8.28, "HISS": 7.3, "r²SCAN": 5.29}, "barrier_on_the_curves_eV": {"HSE06": "over 2.5", "DD-r²SCAN": "over 2.5", "HISS": "over 2.5"}, "Marcus's_barrier_eV": {"HSE06": 1.23, "DD-r²SCAN": 2.07, "HISS": 1.42, "r²SCAN": 0.77}, "emitted_light_eV": {"HSE06": 3.58, "DD-r²SCAN": 5.14, "HISS": 4.22, "r²SCAN": 2.7}, "its_width_at_0_K_eV": {"HSE06": 0.67, "DD-r²SCAN": 0.7, "HISS": 0.7, "r²SCAN": 0.64}, "doubts_on_the_cross_section": "An attractive centre often captures much faster through its hydrogen-like states.", "direct_multiphonon_cross_section_at_300_K_cm²": {"HSE06": "under 1e-24", "DD-r²SCAN": "under 1e-24", "HISS": "under 1e-24", "r²SCAN": "under 1e-24"}, "in_HSE06": {"coupling_eV_per_u½Å": 0.01, "coupling_taken_at": "As_Si–N_O(-1)", "Sommerfeld_factor_at_300_K": 63.0}}, "agreement_between_methods": {"the_level_lies": {"in the gap's upper half": "HSE06, DD-r²SCAN, HISS and r²SCAN"}, "the_lower_barrier_on_the_curves_is": {"the electron's": "HSE06, DD-r²SCAN, HISS and r²SCAN"}, "the_electron's_capture_is": {"not inverted": "HSE06, DD-r²SCAN, HISS and r²SCAN"}, "the_hole's_capture_is": {"inverted": "HSE06, DD-r²SCAN, HISS and r²SCAN"}, "range_of_λ_among_the_hybrids_as_percent_of_its_mean": 15}, "atoms_in_HSE06": {"orbital_that_takes_the_carrier": "By Löwdin's projections at x = 0.43 and one k-point, which can make like atoms differ, it has 42% on As1 (mostly s), 16% on O2 (mostly p), 11% on O1 (mostly p) and 9% on N1 (mostly p), and 2% on the half of the atoms that is furthest from the defect.", "bonds_and_near_distances_that_change_most_Å_from_0_to_-1": ["O2–As1 1.711 → 1.952", "O1–As1 1.698 → 1.856", "O3–As1 1.718 → 1.800", "As1–N1 1.645 → 1.693", "Si2–O3 1.642 → 1.603", "O1–Si3 1.631 → 1.595"], "columns": "atom | place at x = 0, in Å from the defect's middle | move to x = 1, in Å | moments at x = 0 and 1, in μB | Bader charges likewise", "nearest_atoms": ["As1 | -0.77 -0.17 -0.25 | -0.10 0.18 0.01 | 0.00 0.37 | 2.86 2.19", "N1 | 0.77 0.17 0.25 | 0.01 -0.05 -0.10 | 0.00 0.09 | -1.81 -1.87", "Si1 | 1.65 -0.44 1.52 | -0.04 0.01 -0.07 | 0.00 0.01 | 3.31 3.30", "O1 | -1.52 1.22 -0.87 | 0.52 0.16 -0.61 | 0.00 0.19 | -1.46 -1.45", "O2 | -1.88 -0.78 0.90 | 0.05 -0.23 0.21 | 0.00 0.22 | -1.45 -1.44", "O3 | -0.92 -1.31 -1.52 | -0.06 -0.01 0.07 | 0.00 0.03 | -1.45 -1.49", "Si2 | 0.12 -2.44 -2.10 | -0.06 0.04 0.07 | 0.00 0.01 | 3.34 3.34", "Si3 | -2.39 1.83 -2.11 | 0.09 0.04 -0.16 | 0.00 0.02 | 3.35 3.33", "O4 | -1.40 2.43 -3.22 | -0.32 0.17 -0.36 | 0.00 0.01 | -1.67 -1.68"]}, "curves_in_HSE06": {"columns": "x | Q in u½Å | the cell's energy in eV above its own minimum, of As_Si–N_O(0) | of As_Si–N_O(-1). Brackets mark a point that the curve leaves out, as one charge's electrons are changing their state there or before it, and a dash one that wasn't obtained.", "points": ["-0.72 | -4.07 | 2.625 | (4.399)", "-0.55 | -3.12 | 1.427 | (3.271)", "-0.38 | -2.16 | 0.631 | (2.512)", "-0.21 | -1.19 | 0.174 | (2.060)", "0.00 | 0.00 | 0.000 | (1.806)", "0.14 | 0.81 | 0.067 | (1.675)", "0.29 | 1.61 | 0.251 | 1.425", "0.43 | 2.42 | 0.531 | 1.045", "0.57 | 3.23 | 0.894 | 0.642", "0.71 | 4.04 | 1.334 | 0.302", "0.86 | 4.84 | 1.849 | 0.079", "1.00 | 5.65 | 2.441 | 0.000", "1.19 | 6.74 | 3.366 | 0.148", "1.39 | 7.83 | 4.455 | 0.600", "1.59 | 8.99 | 5.784 | 1.392", "1.81 | 10.23 | 7.440 | 2.586"]}, "host_crystal": {"primitive_cell_Å": ["4.9192 0.0000 0.0000", "-2.4596 4.2602 0.0000", "0.0000 0.0000 5.4160"], "supercell_matrix": [[-2, 1, 0], [-2, -3, 0], [2, 1, 2]], "nearest_image_Å": 13, "means_over_directions_in_r²SCAN": {"optical_permittivity": 2.4, "static_permittivity": 4.5, "mean_longitudinal_optical_phonon_meV": 124}, "masses_of_one_band_and_valley_in_HSE06": {"electron": {"density_of_states": 0.49, "harmonic_mean": 0.49}, "hole": {"density_of_states": 4.2, "harmonic_mean": 3.0}}}, "notes_on_the_results": {"notes_with_values_in_HSE06_unless_they_name_another_method": ["This As_Si–N_O(0) lies 0.03 eV above the lowest that was found at that charge. The level between the two charges' lowest states is at 6.39 eV from the valence band's edge.", "As_Si–N_O(-1) is never the lowest charge (a negative U), by at least 0.40 eV: 0 and -2 are equal at 5.99 eV from the valence band's edge.", "In HSE06 the bound on the hole's barrier holds only on this straight line. Two parabolas with the mean relaxation energy would cross at under half that height, so a bent path may be far lower.", "In HSE06, DD-r²SCAN, HISS and r²SCAN an atom moves by over 0.6 Å, so one straight vibration describes the change only roughly.", "A level that involves a strongly relaxed state can depend on the cell. "]}, "run_times": ["HSE06 relaxation and search for lower electronic states in our DFT code, 3 runs (144 atoms): 17 to 19 s each on one H100.", "HSE06 in our DFT code: both charges' relaxations, the points of both curves, and the searches for lower electronic states (144 atoms): 172 s on one H100.", "HSE06 relaxation of the perfect supercell, and band edges in the primitive cell, in our DFT code (144 atoms): 15 s on one H200.", "HSE06 electron–phonon couplings with the band edges in our DFT code (144 atoms): 110 s on one H100.", "DD-r²SCAN in our DFT code: both charges' relaxations, the points of both curves, and the searches for lower electronic states (144 atoms): 238 s on one H100.", "DD-r²SCAN relaxation of the perfect supercell, and band edges in the primitive cell, in our DFT code (144 atoms): 14 s on one H200.", "HISS in our DFT code: both charges' relaxations, the points of both curves, and the searches for lower electronic states (144 atoms): 219 s on one H100.", "HISS relaxation of the perfect supercell, and band edges in the primitive cell, in our DFT code (144 atoms): 24 s on one H200.", "r²SCAN in our DFT code: both charges' relaxations, the points of both curves, and the searches for lower electronic states (144 atoms): 663 s on 32 vCPUs (AMD EPYC 9755).", "r²SCAN relaxation of the perfect supercell, and band edges in the primitive cell, in our DFT code (144 atoms): 10 s on 32 vCPUs (AMD EPYC)."]}